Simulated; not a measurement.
{"formula": "SiC", "space_group": "R3m", "property": "relaxed structure and formation energy", "method": {"name": "r²SCAN", "program": "our DFT code", "known_error": "On alloys and other crystals with few anions or none in our tests, it missed measured formation enthalpies by 0.05 eV per atom and volumes by 1.5% on average. Its competing phases and elements may have used one too. Put on one zero, their energies agreed within 0.13 meV per atom in nine of ten, but about one magnetic run in fifty ended in another state."}, "notes": ["A learned potential took the relaxation's first steps, and DFT finished it. No distortion of lower symmetry was looked for, except any that an order of spins or orbitals brings, so the crystal may be unstable against one.", "The hull is built from a list of measured and predicted phases of these elements, in the same method. Most of those were relaxed by a learned potential and then loosely by DFT, which in a few left the potential's cell as it was.", "A label such as Si1 counts that element's sites, in the structure's order.", "The formation energy is relative to diamond Si and graphite.", "The list of phases keeps few compounds that are far from stable, so others may well be bound, and the lowest mixture would then be lower.", "The gap in r²SCAN is typically 20 to 30% too narrow, by our tests."], "caution": "Some of these results are doubtful; see the notes after them.", "structure": {"cell": {"a": 3.078, "c": 68.004}, "sites": [["Si", "3a", 0, 0, 0], ["Si", "3a", 0, 0, 0.0741], ["Si", "3a", 0, 0, 0.1482], ["Si", "3a", 0, 0, 0.2223], ["Si", "3a", 0, 0, 0.2963], ["Si", "3a", 0, 0, 0.4445], ["Si", "3a", 0, 0, 0.5926], ["Si", "3a", 0, 0, 0.7037], ["Si", "3a", 0, 0, 0.8519], ["C", "3a", 0, 0, 0.0278], ["C", "3a", 0, 0, 0.1019], ["C", "3a", 0, 0, 0.1759], ["C", "3a", 0, 0, 0.25], ["C", "3a", 0, 0, 0.3241], ["C", "3a", 0, 0, 0.4723], ["C", "3a", 0, 0, 0.6205], ["C", "3a", 0, 0, 0.7316], ["C", "3a", 0, 0, 0.8797]], "relaxed_in": "r²SCAN", "before_relaxation": {"source": "a measured one from the Crystallography Open Database", "space_group": "R3m", "cell": {"a": 3.079, "c": 67.996}, "sites": [["Si", "3a", 0, 0, 0], ["Si", "3a", 0, 0, 0.074], ["Si", "3a", 0, 0, 0.148], ["Si", "3a", 0, 0, 0.223], ["Si", "3a", 0, 0, 0.297], ["Si", "3a", 0, 0, 0.445], ["Si", "3a", 0, 0, 0.593], ["Si", "3a", 0, 0, 0.704], ["Si", "3a", 0, 0, 0.852], ["C", "3a", 0, 0, 0.028], ["C", "3a", 0, 0, 0.102], ["C", "3a", 0, 0, 0.176], ["C", "3a", 0, 0, 0.25], ["C", "3a", 0, 0, 0.324], ["C", "3a", 0, 0, 0.473], ["C", "3a", 0, 0, 0.621], ["C", "3a", 0, 0, 0.732], ["C", "3a", 0, 0, 0.88]]}}, "values": {"formation_energy_eV_per_atom": -0.299, "energy_above_hull_meV_per_atom": 0, "cohesive_energy_eV_per_atom": 6.44, "band_gap_eV": 2.39, "gap_is_direct": false, "least_direct_gap_eV": 3.61, "density_g_per_cm3": 3.22, "volume_Å3_per_atom": 10.33, "magnetic_order": "none", "dimensions_of_bonding": 3, "is_polar": true, "nearest_neighbours_Å": {"Si–C": 1.88}, "neighbours": {"Si1, Si2, Si3, Si4, Si5, Si6, Si7, Si8 and Si9": "4 C at 1.88 to 1.89 Å [SiC₄ tetrahedron]", "C1, C2, C3, C4, C5, C6, C7, C8 and C9": "4 Si at 1.88 to 1.89 Å"}, "shortest_distances_of_other_pairs_Å": {"Si–Si": 3.08}, "lowest_mixture_of_other_formulas": [{"formula": "C", "share_of_atoms": 0.5}, {"formula": "Si", "share_of_atoms": 0.5}], "energy_above_that_mixture_meV_per_atom": -299}, "measured": ["Measured at an unlisted temperature: a = 3.079 Å and c = 67.996 Å (Ramsdell and Kohn, Acta Crystallographica 5, 215, 1952; COD 2310933). The relaxed volume is 0.1% smaller. In the measured cell, the relaxed fractional coordinates put every atom within 0.04 Å of its measured place.", "Measured on SiC (4H, P63mc): band gap 3.26 eV (below 5 K).", "Measured on SiC (8-layer polytype, P63mc): band gap 2.8 eV (optical).", "Measured on SiC (α (wurtzite), P63mc): band gap 3.3 eV (indirect).", "Measured on SiC (zinc blende, F-43m): cohesive energy 1185 kJ/mol.", "Measured on SiC (3C, F-43m): cohesive energy 1239.9 kJ/mol, or 6.4254 eV per atom (298 K, enthalpy of atomisation from thermochemical data).", "Measured on SiC (phase not stated): cohesive energy 6.34 eV per atom (bulk 3D crystal).", "Measured: density 3.21 g/cm³ (27R).", "Measured on SiC (3C, F-43m): formation enthalpy -62.7 kJ/mol, or -0.325 eV/atom (298 K).", "Measured on SiC (cubic, beta, F-43m): formation enthalpy -65.3 kJ/mol (298.15 K).", "Measured on SiC (β, F-43m): formation enthalpy -0.3466 eV/atom (298 K).", "Measured on SiC (cubic, F-43m): smallest direct gap 6.0 eV (300 K).", "Measured on SiC (3C, F-43m): smallest direct gap 6.0 eV (298 K).", "Measured: volume 10.34 Å³/atom (27-layer polytype, diffraction)."], "notes_on_the_results": {"notes": ["Through its 4 C, each Si shares corners with 12 Si (Si–C–Si 109 to 110°).", "Another structure of this formula, a measured one (COD 9010158) in space group P6_3mc, is level with the crystal, and has nearly the same volume.", "Another structure of this formula is level with the crystal within the error of its estimate. The estimate rests on a stored DFT result in VASP's r²SCAN, shifted by a fit to the scale of our DFT code's r²SCAN. Only the shift depends on a structure that a learned potential relaxed.", "No moments survive from a start with parallel spins.", "The band gap is indirect, from Γ to the zone-boundary point k = (0, 0.5, 1). The least direct gap lies at a point near k = (0, 0.5, 0.05). Here k is in the reciprocal axes of the conventional cell."]}, "run_times": {"relaxation_and_ground_state": ["Our DFT code, r²SCAN single point, 2 runs (18 atoms): 9 s (64 k-points, spin-polarised) and 16 s (256 k-points) on 4 vCPUs (Intel Xeon).", "Our DFT code, r²SCAN relaxation (18 atoms, 64 k-points, 4 steps): 17 s on 4 vCPUs (Intel Xeon Platinum 8259CL).", "Our DFT code, r²SCAN single point with band energies, 3 runs (18 atoms, 64 k-points): from 10 s (bands at 35 k-points) to 16 s (bands at 24 k-points) on 4 vCPUs (Intel Xeon), summing to 41 s.", "Together these used 5.5 vCPU-minutes."]}}